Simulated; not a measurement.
{"formula": "GeO2", "space_group": "P4_12_12", "property": "surface energy and band edges", "of": {"face": "(0 0 1)", "termination": "O, with Ge at 0.30 Å beneath it as cut"}, "method": {"name": "r²SCAN on a slab, with HSE06 for the band edges that are marked so", "program": "dft", "known_error": "In our tests on ten faces, ionisation energies were on average 0.4 eV off in HSE06 and 0.8 in r²SCAN, and up to 1.1 and 1.7 too low (MgO), and seven faces' affinities 0.3 and 0.4 eV off on average, and up to 0.9 and 1.2; the surface energy is untested."}, "notes": ["The cut parts groups that share a corner in the crystal, and leaves the bridging O on only one of them. Such a face may bond again in a way that wasn't found, and lie much lower.", "The band edges are the crystal's own, and leave out the face's states in the gap.", "The cut breaks 8.1 Ge–O (1.74 Å) bonds per nm², for the two new faces together.", "The slab is bare and stoichiometric. A learned potential (PET-OMat) chose its cut and starting positions, from which r²SCAN relaxed it, with its middle held. A reconstruction may have been missed.", "The remaining notes are on the crystal's structure and ground state.", "The gap in r²SCAN is typically 20 to 30% too narrow, by our tests."], "caution": "Some of these results are doubtful; see the notes after them.", "values": {"surface_energy_J_per_m2": 1.68, "ionisation_energy_eV": 9.8, "electron_affinity_eV": 5.6, "ionisation_energy_hse06_eV": 10.75, "electron_affinity_hse06_eV": 5.3, "gap_at_face_eV": 2.73, "filled_surface_states_above_valence_top_eV": 1.47, "tensile_surface_stress_averaged_over_directions_N_per_m": 0.4, "outer_atoms_move_out_from_slab_middle_A": {"O": 0.22}}, "structure": {"cell": {"a": 4.98, "c": 7.11}, "sites": [["Ge", "4a", 0.1742, 0.1742, 0], ["O", "8b", 0.1671, 0.7742, 0.4573]], "relaxed_in": "r²SCAN", "starting_structure": "a calculated one from the Materials Project", "slab": {"atoms": 36, "thickness_A": 21.3, "surface_cell": {"a": 4.98, "b": 4.98, "gamma": 90.0}}}, "ground_state": {"method": "r²SCAN", "program": "dft", "energy_above_hull_meV_per_atom": 72, "magnetic_order": "none"}, "notes_on_the_results": {"notes": ["The face's states suggest that broken Ge–O bonds are left dangling, and a face that rebonds can have a far lower energy and other band edges.", "Another cut of this face gives 1.75 J/m².", "The remaining notes are on the crystal's structure and ground state.", "The crystal lies 72 meV per atom above another structure of this formula, one from the Materials Project in space group P4_2/mnm."]}, "run_times": {"this_property": ["The learned potential PET-OMat, first guess at the structure, which DFT may not use (12 atoms): 8 s on 4 vCPUs (AMD EPYC).", "The learned potential PET-OMat, screening and relaxations of candidate slabs, 3 runs (at most 128 atoms): from 1.9 min (1 face) to 15 min (14 faces) on 16 vCPUs (AMD EPYC), summing to 20 min.", "r²SCAN relaxation in a fixed cell, 8 runs (cell with vacuum): from 15 s (24 atoms, 16 k-points, 6 steps) to 40 s (60 atoms, 12 k-points, 7 steps) on 16 vCPUs, summing to 3.3 min.", "r²SCAN single point, 6 runs (cell with vacuum): from 13 s (36 atoms, 15 k-points) to 23 s (60 atoms, 15 k-points) on 16 vCPUs (AMD EPYC), summing to 1.7 min.", "r²SCAN single point, 9 runs: from 7 s (12 atoms, 75 k-points) to 28 s (36 atoms, 6 k-points, cell with vacuum) on 4 vCPUs (AMD EPYC), summing to 2.5 min.", "r²SCAN single point with band energies, 4 runs (cell with vacuum): from 33 s (36 atoms, 25 k-points, bands at 28 k-points) to 50 s (60 atoms, 15 k-points, bands at 22 k-points) on 16 vCPUs (AMD EPYC), summing to 2.5 min.", "r²SCAN single point with band energies, 2 runs (12 atoms, bands at 1 k-point): 6 s (32 k-points) and 6 s (75 k-points) on 4 vCPUs (AMD EPYC).", "HSE06 single point (12 atoms, 32 k-points): 9 s on 16 vCPUs (AMD EPYC).", "HSE06 single point, 4 runs (cell with vacuum): from 24 s (24 atoms, 9 k-points) to 57 s (36 atoms, 6 k-points) on 16 vCPUs (AMD EPYC), summing to 2.5 min.", "Together these used 8.2 vCPU-hours.", "These runs were for 4 cuts of its faces together."]}}